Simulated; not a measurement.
{"material": "amorphous SiO₂/largely crystalline HfO₂ with an oxide layer of 75% Ge and 25% Po", "family": "dipole layers between amorphous silica and largely crystalline hafnia", "design": {"dopant": "Po", "codopant": "Ge", "share": 75}, "added_cations_1e14_per_cm2": {"Ge": 5.44, "Po": 1.81}, "method": "Learned potentials made this structure. NEP89 quenched the two films, and PET-MAD relaxed them, and then, with every mass set to 25 u, melted the middle of the stack at 5000 K, held it at 3200 K for 4.5 ps, cooled it to 1400 K in 9 ps and then to 100 K, and relaxed it. r²SCAN at 500 eV (PAW, Γ point, dipole correction) then relaxed it for up to 12 steps, towards 0.12 eV/Å. Atoms tagged 0 stayed where the potentials put them, and those tagged 2 moved as one body. The undoped stacks' and crystalline oxides' values were calculated beforehand in the DFT code, with the same PAW files. A threshold shift is the vacuum step of a blank, which is the same stack with a layer of HfO₂, less this stack's.", "check_against_measurements": "This method missed its check: for six elements, differences between mean shifts were 0.32 V off, where 0.25 was allowed and predicting no change gives 0.44. That supports a large change's direction, and not its size. The other quantities are unchecked. No measured shift was compared for Ge. No measured shift was compared for Po.", "limits": "There is no silicon channel, gate metal or fixed charge, and the layer was put at the interface by hand. The potentials have no explicit long-range electrostatics. PET-MAD's energies favour large dipoles more than r²SCAN's do, so it probably exaggerates differences between layers. The slab's free faces can set its gap. The melt's height is fixed by an assumed volume for each oxide, which the added thickness mostly repeats.", "note": "This is one small glass. Its step scatters from glass to glass by 0.6 to 1.2 V, depending on the layer, so only the mean of many is a prediction. A state's shares are as the DFT code divides it among the atoms, and another division would give other shares.", "zero_of_the_shifts": "The blank only adds HfO₂ to HfO₂, which should shift nothing, yet its vacuum step lies 0.26 ± 0.05 V from that of the stack with no layer, for an unknown cause. So the zero of these shifts is unsure by about that much, and those from the blank were mostly more negative than the measured ones.", "threshold_shift_of_all_cells_V": {"mean": -0.609, "standard_error": 0.074, "cells": 126, "mean_from_the_stack_with_no_layer": -0.348}, "r2SCAN": {"vacuum_step_hafnia_less_silica_eV": -2.106, "slab_gap_eV": 3.92, "highest_filled_state_shares": {"O": 0.94, "Si": 0.03, "Hf": 0.0, "Ge": 0.0, "Po": 0.03}, "lowest_empty_state_shares": {"O": 0.54, "Si": 0.01, "Hf": 0.16, "Ge": 0.17, "Po": 0.12}, "threshold_shift_V": 1.338, "largest_force_left_eV_per_angstrom": 0.079, "dopants": {"Ge": {"effective_coordination_number": 3.93, "oxygen_bond_angstrom": 1.756, "share_of_its_oxygens_on_Si": 0.43, "share_of_its_oxygens_on_Hf": 0.43}, "Po": {"effective_coordination_number": 3.83, "oxygen_bond_angstrom": 2.078, "share_of_its_oxygens_on_Si": 0.75, "share_of_its_oxygens_on_Hf": 0.25}}, "Si_O_Si_bridges": 40, "oxygens_on_one_Si": 16, "O_O_bonds": 0}, "structure_from_the_learned_potentials": {"cell_angstrom": [10.5, 10.5, 29.0], "elements": "O Si Si O O Si Si O O Si O O O O O O Si Si O O O O O Si O O O O O Si O O Si Si Si O O O O O Si O Si O O Si O Si O O O O O O Si Si Si O Si O Si O O O O O Si Si Si O O O O O Hf O O O O O Hf O Hf O Hf O O O O Hf O O O O O Hf O Hf Hf O Hf O O Hf Hf O O O O Hf O O Hf O O Hf Hf O Hf Hf O Hf Hf O O O Hf O O O O Hf O Hf O O Hf Hf O O O O O O O O O O Ge Ge O Ge Po O O O O Ge Ge O O O Po Ge O O O O", "tags": "100010010110110111110011000011111010011100101100100110011100101100100111222212212121221211222221122221211212112212211212111111212112211222111111111111111111111111111111", "positions_angstrom": [[1.95, 4.595, 9.967], [0.858, 0.258, 6.415], [0.683, 7.931, 6.068], [0.767, 7.976, 7.698], [7.93, 1.993, 12.854], [5.648, 7.048, 6.322], [1.409, 3.101, 6.48], [2.658, 8.103, 12.572], [6.904, 7.275, 5.27], [3.036, 1.666, 12.116], [0.149, 3.772, 12.258], [8.52, 2.298, 7.943], [3.861, 2.832, 12.894], [6.289, 6.082, 17.976], [2.857, 6.079, 7.787], [3.789, 0.259, 12.463], [1.424, 8.104, 11.493], [4.057, 4.21, 13.753], [8.349, 8.244, 10.782], [1.866, 8.622, 9.994], [10.346, 3.455, 6.222], [1.143, 9.414, 5.534], [1.518, 1.553, 12.704], [9.444, 9.381, 10.901], [4.306, 6.373, 5.666], [8.108, 4.556, 6.721], [7.948, 8.412, 7.354], [8.141, 2.042, 5.47], [8.816, 0.238, 11.392], [7.826, 2.754, 9.365], [1.712, 0.053, 15.554], [3.359, 5.452, 12.994], [5.107, 9.983, 13.09], [8.178, 8.204, 5.734], [7.455, 1.036, 11.623], [1.36, 10.481, 7.938], [1.685, 6.778, 5.54], [2.836, 1.992, 10.502], [6.324, 9.372, 9.348], [0.158, 9.009, 11.896], [8.206, 0.493, 6.023], [6.148, 6.028, 7.47], [6.998, 4.866, 14.371], [6.993, 0.261, 7.118], [1.105, 6.525, 11.82], [0.675, 2.769, 13.374], [1.627, 2.932, 8.068], [8.802, 3.104, 6.546], [9.998, 9.605, 9.412], [5.395, 8.51, 7.051], [6.852, 3.969, 8.972], [6.378, 6.652, 10.644], [3.843, 6.393, 10.233], [9.749, 0.4, 6.538], [2.838, 5.842, 6.193], [2.547, 3.165, 9.4], [7.988, 6.736, 10.407], [5.243, 8.428, 12.613], [6.639, 9.308, 7.787], [1.596, 1.596, 5.847], [2.198, 6.545, 13.069], [2.412, 4.269, 5.908], [6.304, 0.163, 12.259], [6.97, 1.669, 10.216], [9.667, 7.594, 5.544], [8.064, 9.692, 5.029], [3.209, 5.367, 9.206], [0.899, 9.18, 8.789], [7.376, 5.182, 8.039], [8.324, 6.158, 8.922], [8.9, 3.292, 10.45], [3.942, 3.904, 8.885], [4.58, 6.568, 22.16], [4.25, 8.318, 23.971], [3.102, 10.068, 23.545], [7.059, 4.818, 23.925], [1.094, 4.73, 16.71], [9.503, 8.321, 23.968], [7.102, 10.071, 21.965], [0.82, 2.867, 18.352], [0.438, 1.318, 22.438], [1.178, 9.93, 18.255], [5.695, 4.817, 22.446], [8.904, 9.972, 18.66], [3.105, 3.068, 23.542], [1.807, 4.823, 23.921], [7.101, 6.413, 15.017], [7.108, 6.562, 21.963], [5.898, 1.194, 20.232], [7.191, 10.149, 19.75], [4.578, 3.068, 22.152], [4.576, 10.071, 22.16], [9.829, 6.572, 22.155], [1.805, 1.318, 23.911], [9.502, 4.823, 23.971], [2.357, 9.974, 19.958], [3.266, 8.217, 19.991], [8.358, 6.568, 23.548], [5.693, 1.32, 22.45], [9.5, 1.314, 23.966], [8.356, 3.069, 23.553], [4.57, 1.543, 16.424], [1.852, 3.072, 21.959], [2.1, 3.029, 19.903], [4.638, 4.811, 18.622], [7.108, 3.069, 21.967], [3.289, 1.37, 20.056], [9.828, 3.072, 22.163], [0.715, 1.256, 20.308], [9.889, 1.329, 18.661], [9.822, 10.068, 22.15], [7.061, 8.318, 23.917], [10.09, 4.654, 18.459], [1.852, 10.065, 21.958], [1.857, 6.568, 21.958], [7.418, 3.172, 19.814], [7.147, 6.581, 19.883], [4.247, 1.323, 23.971], [2.229, 6.554, 19.842], [3.104, 6.567, 23.546], [0.718, 4.758, 20.22], [4.722, 1.5, 18.519], [1.714, 6.728, 16.481], [3.204, 6.082, 17.948], [0.087, 8.401, 16.448], [3.817, 4.194, 15.416], [0.443, 4.822, 22.444], [0.739, 8.421, 20.306], [1.809, 8.32, 23.915], [8.831, 3.046, 18.27], [3.422, 3.184, 18.189], [8.356, 10.068, 23.547], [7.058, 1.322, 23.926], [10.147, 8.392, 18.585], [6.178, 8.392, 20.255], [4.249, 4.814, 23.966], [0.442, 8.322, 22.44], [5.69, 8.319, 22.446], [9.381, 10.151, 14.336], [6.294, 0.147, 17.793], [8.474, 4.929, 19.848], [8.384, 1.383, 20.097], [8.689, 7.671, 19.63], [5.343, 10.046, 14.7], [3.605, 10.291, 18.159], [2.992, 8.232, 16.433], [9.907, 0.835, 16.711], [10.067, 2.286, 14.449], [9.044, 4.272, 11.907], [10.475, 10.046, 15.712], [8.246, 4.458, 13.455], [8.649, 1.283, 14.317], [4.973, 8.11, 10.56], [5.641, 4.516, 13.611], [0.741, 6.645, 18.372], [5.902, 4.881, 20.324], [8.989, 5.955, 17.293], [2.503, 9.781, 16.926], [7.417, 5.714, 16.629], [7.117, 4.138, 15.865], [5.957, 3.176, 18.428], [1.701, 3.645, 14.249], [2.213, 3.1, 16.178], [5.947, 0.577, 16.017], [8.882, 5.906, 11.427], [7.389, 1.379, 15.497], [3.305, 4.801, 20.173], [1.574, 6.58, 14.538]]}, "structure_after_r2SCAN": {"cell_angstrom": [10.5, 10.5, 29.0], "elements": "O Si Si O O Si Si O O Si O O O O O O Si Si O O O O O Si O O O O O Si O O Si Si Si O O O O O Si O Si O O Si O Si O O O O O O Si Si Si O Si O Si O O O O O Si Si Si O O O O O Hf O O O O O Hf O Hf O Hf O O O O Hf O O O O O Hf O Hf Hf O Hf O O Hf Hf O O O O Hf O O Hf O O Hf Hf O Hf Hf O Hf Hf O O O Hf O O O O Hf O Hf O O Hf Hf O O O O O O O O O O Ge Ge O Ge Po O O O O Ge Ge O O O Po Ge O O O O", "tags": "100010010110110111110011000011111010011100101100100110011100101100100111222212212121221211222221122221211212112212211212111111212112211222111111111111111111111111111111", "positions_angstrom": [[1.899, 4.625, 9.95], [0.858, 0.258, 6.415], [0.683, 7.931, 6.068], [0.767, 7.976, 7.698], [7.891, 2.027, 12.796], [5.648, 7.048, 6.322], [1.409, 3.101, 6.48], [2.596, 8.164, 12.612], [6.904, 7.275, 5.27], [3.009, 1.712, 12.114], [0.137, 3.814, 12.213], [8.52, 2.298, 7.943], [3.829, 2.885, 12.892], [6.259, 6.191, 17.909], [2.857, 6.079, 7.787], [3.768, 0.31, 12.448], [1.403, 8.142, 11.493], [4.068, 4.273, 13.721], [8.296, 8.262, 10.772], [1.868, 8.667, 10.008], [10.346, 3.455, 6.222], [1.143, 9.414, 5.534], [1.499, 1.597, 12.715], [9.409, 9.382, 10.878], [4.306, 6.373, 5.666], [8.108, 4.556, 6.721], [7.948, 8.412, 7.354], [8.141, 2.042, 5.47], [8.801, 0.251, 11.366], [7.824, 2.756, 9.352], [1.673, 0.172, 15.502], [3.378, 5.522, 12.968], [5.078, 10.009, 13.057], [8.178, 8.204, 5.734], [7.433, 1.04, 11.583], [1.36, 10.481, 7.938], [1.685, 6.778, 5.54], [2.798, 2.032, 10.508], [6.312, 9.37, 9.343], [0.112, 9.01, 11.885], [8.206, 0.493, 6.023], [6.148, 6.028, 7.47], [7.007, 4.909, 14.34], [6.993, 0.261, 7.118], [1.112, 6.551, 11.787], [0.651, 2.827, 13.347], [1.627, 2.932, 8.068], [8.802, 3.104, 6.546], [9.983, 9.58, 9.397], [5.395, 8.51, 7.051], [6.852, 3.969, 8.972], [6.339, 6.664, 10.63], [3.77, 6.481, 10.227], [9.749, 0.4, 6.538], [2.838, 5.842, 6.193], [2.525, 3.203, 9.4], [7.949, 6.749, 10.403], [5.185, 8.462, 12.579], [6.639, 9.308, 7.787], [1.596, 1.596, 5.847], [2.185, 6.584, 13.047], [2.412, 4.269, 5.908], [6.278, 0.174, 12.218], [6.957, 1.664, 10.176], [9.667, 7.594, 5.544], [8.064, 9.692, 5.029], [3.174, 5.408, 9.229], [0.899, 9.18, 8.789], [7.376, 5.182, 8.039], [8.309, 6.163, 8.93], [8.88, 3.305, 10.446], [3.932, 3.949, 8.948], [4.548, 6.668, 22.096], [4.218, 8.418, 23.907], [3.069, 10.168, 23.481], [7.027, 4.918, 23.861], [1.086, 4.818, 16.671], [9.471, 8.421, 23.904], [7.069, 10.172, 21.902], [0.785, 2.961, 18.293], [0.406, 1.419, 22.375], [1.136, 10.011, 18.183], [5.662, 4.918, 22.383], [8.866, 10.065, 18.618], [3.072, 3.168, 23.479], [1.774, 4.924, 23.857], [7.095, 6.475, 14.944], [7.075, 6.662, 21.9], [5.864, 1.284, 20.166], [7.153, 10.243, 19.69], [4.545, 3.168, 22.088], [4.544, 10.171, 22.097], [9.797, 6.672, 22.092], [1.773, 1.419, 23.847], [9.47, 4.924, 23.908], [2.31, 10.087, 19.893], [3.224, 8.334, 19.929], [8.325, 6.669, 23.484], [5.66, 1.421, 22.386], [9.468, 1.414, 23.903], [8.324, 3.17, 23.49], [4.545, 1.65, 16.36], [1.82, 3.172, 21.895], [2.071, 3.132, 19.84], [4.602, 4.914, 18.563], [7.076, 3.169, 21.903], [3.261, 1.481, 20.004], [9.796, 3.173, 22.099], [0.686, 1.342, 20.24], [9.845, 1.428, 18.603], [9.79, 10.169, 22.086], [7.029, 8.418, 23.853], [10.057, 4.756, 18.404], [1.82, 10.166, 21.894], [1.824, 6.668, 21.895], [7.385, 3.275, 19.755], [7.119, 6.683, 19.827], [4.214, 1.423, 23.907], [2.195, 6.668, 19.787], [3.072, 6.668, 23.482], [0.686, 4.86, 20.154], [4.692, 1.607, 18.46], [1.682, 6.826, 16.433], [3.178, 6.188, 17.891], [0.061, 8.494, 16.377], [3.796, 4.274, 15.378], [0.411, 4.923, 22.38], [0.7, 8.53, 20.242], [1.777, 8.421, 23.852], [8.798, 3.153, 18.22], [3.387, 3.289, 18.127], [8.324, 10.168, 23.483], [7.026, 1.423, 23.862], [10.102, 8.484, 18.521], [6.149, 8.485, 20.196], [4.217, 4.914, 23.902], [0.41, 8.422, 22.376], [5.658, 8.42, 22.383], [9.335, 10.226, 14.284], [6.252, 0.231, 17.733], [8.442, 5.029, 19.786], [8.346, 1.485, 20.034], [8.671, 7.752, 19.586], [5.32, 10.102, 14.669], [3.546, 10.419, 18.09], [2.957, 8.334, 16.357], [9.864, 0.921, 16.658], [10.029, 2.355, 14.413], [9.024, 4.294, 11.886], [10.438, 10.14, 15.651], [8.261, 4.459, 13.458], [8.609, 1.359, 14.268], [4.975, 8.137, 10.532], [5.655, 4.542, 13.576], [0.712, 6.749, 18.319], [5.87, 4.99, 20.256], [8.972, 6.074, 17.228], [2.46, 9.877, 16.859], [7.394, 5.822, 16.574], [7.107, 4.224, 15.854], [5.92, 3.278, 18.379], [1.658, 3.713, 14.223], [2.191, 3.21, 16.124], [5.907, 0.659, 15.965], [8.833, 5.933, 11.443], [7.344, 1.464, 15.44], [3.274, 4.913, 20.116], [1.55, 6.581, 14.51]]}, "run_times": ["melt and quench of 2 cells with the learned potential PET-MAD, 64 runs (168 atoms): 3,401 to 5,595 s each on 4 vCPUs (AMD EPYC, Intel Xeon).", "r²SCAN relaxation, 128 runs (168 atoms): 415 to 2,333 s each on 16 vCPUs (AMD EPYC, Intel Xeon).", "HSE06 single point, 4 runs (168 atoms): 967 to 1,011 s each on 16 vCPUs (AMD EPYC)."]}